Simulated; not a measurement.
{"formula": "Ti8CuSb2", "space_group": "C2/m", "property": "Bader charges", "method": {"name": "r²SCAN, with Bader's analysis of the density", "program": "our DFT code", "known_error": "In our tests on over 100 crystals, our DFT code's and VASP's mean charges of an element differed by 0.01 e in the median, and by about 0.3 e at most, in perchlorates, where our DFT code's match a calculation with all the electrons."}, "notes": ["Sites are numbered by element in the order of the structure's list, and are given only where an element's atoms differ by 0.05 e or more.", "A Bader charge is not an oxidation state: in a salt it's usually smaller, and in an alloy it also counts how the atoms share the space.", "Our own script averages the atoms' charges, and gives any maximum of the density on a bond between two like atoms of a non-metal or metalloid to those atoms.", "Electrons between the atoms, as in an electride, count as an atom's unless the density has a maximum there.", "The values leave out spin–orbit coupling.", "The remaining notes are on the crystal's structure and ground state.", "r²SCAN can give a metal moments that are too large, or that the real one lacks, and can choose the wrong order."], "structure": {"cell": {"a": 15.376, "b": 4.574, "c": 5.389, "beta": 89.82}, "sites": [["Ti", "4i", 0.0846, 0, 0.565], ["Ti", "4i", 0.1644, 0, 0.1211], ["Ti", "4i", 0.27, 0, 0.6592], ["Ti", "4i", 0.4585, 0, 0.7307], ["Cu", "2a", 0, 0, 0], ["Sb", "4i", 0.3494, 0, 0.1867]], "relaxed_in": "r²SCAN", "starting_structure": "a calculated one from the Alexandria database"}, "values": {"mean_charges_e": {"Ti": 0.57, "Cu": -1.28, "Sb": -1.64}, "charges_of_unlike_sites_e": {"Ti1": 0.67, "Ti2": 0.4, "Ti3": 0.64, "Ti4": 0.57}, "mean_basin_volumes_Å3": {"Ti": 14.3, "Cu": 19.2, "Sb": 28.1}}, "ground_state": {"method": "r²SCAN", "program": "our DFT code", "energy_above_hull_meV_per_atom": 66, "magnetic_order": "antiferromagnetic"}, "run_times": {"this_property": ["Our DFT code, r²SCAN single point with Bader charges (22 atoms, 252 k-points, spin-polarised): 94 s on 16 vCPUs (AMD EPYC)."]}}